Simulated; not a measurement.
{"formula": "C12H14N2NiO8", "space_group": "P-1", "property": "Bader charges", "method": {"name": "r²SCAN+rVV10, with Bader's analysis of the density", "program": "our DFT code", "known_error": "In our tests on over 100 crystals, our DFT code's and VASP's mean charges of an element differed by 0.01 e in the median, and by about 0.3 e at most, in perchlorates, where our DFT code's match a calculation with all the electrons."}, "notes": ["Sites are numbered by element in the order of the structure's list, and are given only where an element's atoms differ by 0.05 e or more.", "A Bader charge is not an oxidation state: in a salt it's usually smaller, and in an alloy it also counts how the atoms share the space.", "Our own script averages the atoms' charges, and gives any maximum of the density on a bond between two like atoms of a non-metal or metalloid to those atoms.", "The remaining notes are on the crystal's structure and ground state.", "Without a U, the gap in r²SCAN+rVV10 of a compound with moments on an open d shell can be several times too narrow.", "r²SCAN+rVV10 can choose the wrong magnetic order, or give one to a crystal that really has none."], "caution": "The crystal's structure or ground state is in some doubt; see the notes after the results.", "structure": {"cell": {"a": 6.738, "b": 10.047, "c": 10.347, "alpha": 99.7, "beta": 105.24, "gamma": 96.8}, "sites": [["N", "2i", 0.2121, 0.1115, 0.2868], ["N", "2i", 0.2106, 0.2553, 0.0958], ["H", "2i", -0.004, 0.3524, 0.4864], ["H", "2i", -0.0227, 0.4984, 0.2039], ["H", "2i", 0.169, 0.5734, 0.3284], ["H", "2i", 0.2058, 0.8051, 0.7187], ["H", "2i", 0.2034, 0.1046, 0.4834], ["H", "2i", 0.2363, 0.6778, 0.7914], ["H", "2i", 0.2377, 0.3666, 0.5556], ["H", "2i", 0.2195, 0.4456, 0.0476], ["H", "2i", 0.2561, 0.8509, 0.0497], ["H", "2i", 0.2694, 0.7306, 0.2409], ["H", "2i", 0.2899, 0.9676, 0.9115], ["H", "2i", 0.3301, 0.1255, 0.7571], ["H", "2i", 0.41, 0.6399, 0.5773], ["H", "2i", 0.4735, 0.5254, 0.6647], ["Ni", "2i", 0.1673, 0.3095, 0.2825], ["C", "2i", 0.2168, 0.0458, 0.3889], ["C", "2i", 0.2303, 0.0431, 0.1673], ["C", "2i", 0.2363, 0.3407, 0.0141], ["C", "2i", 0.2378, 0.1246, 0.0629], ["C", "2i", 0.2379, 0.9082, 0.3777], ["C", "2i", 0.2412, 0.8379, 0.495], ["C", "2i", 0.2471, 0.9049, 0.1472], ["C", "2i", 0.2514, 0.8371, 0.2534], ["C", "2i", 0.2773, 0.0743, 0.9398], ["C", "2i", 0.2866, 0.2999, 0.8929], ["C", "2i", 0.3004, 0.1628, 0.8535], ["C", "2i", 0.3265, 0.4041, 0.8106], ["O", "2i", 0.1334, 0.3737, 0.4717], ["O", "2i", 0.1276, 0.5011, 0.2448], ["O", "2i", 0.1606, 0.7551, 0.784], ["O", "2i", 0.2252, 0.7074, 0.4688], ["O", "2i", 0.2548, 0.9079, 0.6096], ["O", "2i", 0.2832, 0.5211, 0.8458], ["O", "2i", 0.3997, 0.3682, 0.7123], ["O", "2i", 0.4768, 0.3878, 0.3573]], "relaxed_in": "r²SCAN+rVV10", "starting_structure": "a measured one from the Crystallography Open Database"}, "values": {"mean_charges_e": {"N": -1.31, "H": 0.42, "Ni": 1.34, "C": 0.46, "O": -1.26}, "charges_of_unlike_sites_e": {"H1": 0.63, "H2": 0.63, "H3": 0.64, "H4": 0.64, "H5": 0.11, "H6": 0.64, "H7": 0.64, "H8": 0.14, "H9": 0.1, "H10": 0.13, "H11": 0.12, "H12": 0.13, "H13": 0.65, "H14": 0.64, "C1": 0.57, "C2": 0.52, "C3": 0.57, "C4": 0.52, "C5": -0.01, "C6": 1.73, "C7": -0.01, "C8": -0.02, "C9": -0.03, "C10": -0.01, "C11": -0.02, "C12": 1.74}, "mean_basin_volumes_Å3": {"N": 12.6, "H": 3.4, "Ni": 8.9, "C": 9.1, "O": 16.7}}, "ground_state": {"method": "r²SCAN+rVV10", "program": "our DFT code", "energy_above_hull_meV_per_atom": 133, "magnetic_order": "ferromagnetic", "kind_of_order_is_decided_in_this_method": false}, "notes_on_the_results": {"notes": ["The remaining notes are on the crystal's structure and ground state.", "Its volume ends 7% smaller than in the measured structure from which it began. The calculation leaves out thermal and zero-point expansion.", "The magnetic order is undecided, since the lowest states are too close to rank with confidence."]}, "run_times": {"this_property": ["Our DFT code, r²SCAN+rVV10 single point with Bader charges (74 atoms, 60 k-points, spin-polarised): 2.7 min on 16 vCPUs (Intel Xeon)."]}}